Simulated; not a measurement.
{"formula": "RbY(TeO3)2", "space_group": "Pnma", "property": "relaxed structure and ground state", "method": {"name": "r²SCAN+rVV10", "program": "dft", "spin_orbit_shift_from": {"band gap": "r²SCAN+rVV10+SOC", "formation energy": "r²SCAN+rVV10+SOC"}, "in_general": "The crystal is relaxed with density functional theory in a plane-wave PAW code, using r²SCAN+rVV10, with spin. That is r²SCAN, a meta-GGA functional, with the nonlocal rVV10 term for dispersion forces. DFT starts from a learned potential's guess (PET-MAD or PET-OMat) where that lies near the starting structure, and from the starting structure too where the guess goes far. A few collinear magnetic orders are tried wherever a moment survives, and the relaxation keeps the starting symmetry unless such an order lowers it. All this is at 0 K, for perfectly ordered crystals, without zero-point energy, spin–orbit coupling or a Hubbard U."}, "structure": {"cell": {"a": 13.61, "b": 6.07, "c": 8.387}, "sites": [["Rb", "4c", 0.1412, 0.25, 0.0142], ["Y", "4c", 0.4134, 0.25, 0.7797], ["Te", "4c", 0.1925, 0.25, 0.504], ["Te", "4c", 0.4181, 0.25, 0.2194], ["O", "4c", 0.3284, 0.25, 0.5456], ["O", "4c", 0.4825, 0.25, 0.0221], ["O", "8d", 0.0148, 0.5137, 0.8095], ["O", "8d", 0.1939, 0.0142, 0.3615]], "relaxed_in": "r²SCAN+rVV10", "starting_structure": "a measured one from the Crystallography Open Database", "before_relaxation": {"space_group": "Pnma", "cell": {"a": 13.728, "b": 6.041, "c": 8.632}, "sites": [["Rb", "4c", 0.1349, 0.25, 0.0065], ["Y", "4c", 0.4079, 0.25, 0.7876], ["Te", "4c", 0.1952, 0.25, 0.5048], ["Te", "4c", 0.4224, 0.25, 0.2177], ["O", "4c", 0.3275, 0.25, 0.5574], ["O", "4c", 0.4779, 0.25, 0.0215], ["O", "8d", 0.0092, 0.5141, 0.8013], ["O", "8d", 0.1981, 0.0138, 0.3682]]}}, "values": {"volume_Å3_per_atom": 17.32, "density_g_per_cm3": 5.04, "formation_energy_eV_per_atom": -2.084, "cohesive_energy_eV_per_atom": 4.81, "band_gap_eV": 3.3, "least_direct_gap_eV": 3.3, "formation_energy_with_spin_orbit_eV_per_atom": -2.074, "band_gap_with_spin_orbit_eV": 3.29, "magnetic_order": "none"}, "measured": ["Measured at 298 K: a = 13.728 Å, b = 6.041 Å and c = 8.632 Å (Kim et al., Inorganic Chemistry, 2014; COD 4341955). The relaxed volume is 3.2% smaller. In the measured cell, the relaxed fractional coordinates put every atom within 0.11 Å of its measured place."], "notes_on_the_results": {"notes": ["Relaxed RbY(TeO₃)₂: space group Pnma, 40 atoms in the primitive cell, 17.32 Å³ per atom, 5.04 g/cm³", "Neighbours: Rb has 10 O at 2.91 to 3.32 Å. Y has 6 O (3 at 2.24, 2 at 2.27 and 1 at 2.28 Å) [YO₆ octahedron, angles 86 to 93°]. Te1 and Te2 have 3 O at 1.86 to 1.88 Å [TeO₃ trigonal pyramid]. O1 and O3 have 1 Te at 1.86 to 1.88 Å, 1 Y at 2.24 to 2.28 Å and 2 Rb at 2.91 to 3.07 Å. O2 has 1 Te at 1.87 Å and 1 Y at 2.24 Å. O4 has 1 Te at 1.87 Å, 1 Y at 2.27 Å and 2 Rb at 3.04 and 3.32 Å. The shortest Rb–Y distance is 3.84 Å.", "Formation energy: −2.084 eV per atom, from bcc Rb (space group Im-3m), hcp Y (space group P6_3/mmc, ferromagnetic in r²SCAN+rVV10, unlike the real metal; the moments lower it by about 40 meV per atom), trigonal Te (space group P3_121) and O₂ molecules.", "Magnetism: no moments survive from a start with parallel spins.", "Band gap (r²SCAN+rVV10): 3.30 eV, direct, at Γ.", "Band gap in r²SCAN+rVV10, with spin–orbit coupling: 3.29 eV, against 3.30 eV without it. With it the gap is direct, or nearly so.", "In r²SCAN+rVV10 the coupling raises the formation energy by 0.010 eV per atom, to −2.074."]}, "run_times": {"this_calculation": ["The learned potential PET-MAD, first guess at the structure, which DFT may not use (40 atoms): 11 s on 4 vCPUs (Intel Xeon).", "r²SCAN+rVV10 single point, 2 runs (40 atoms): 7 s (12 k-points, spin-polarised) and 19 s (60 k-points) on 16 vCPUs (AMD EPYC).", "r²SCAN+rVV10 single point (40 atoms, 12 k-points): 31 s on 4 vCPUs (Intel Xeon).", "r²SCAN+rVV10 relaxation (40 atoms, 12 k-points, 8 steps): 22 s on 16 vCPUs (Intel Xeon).", "r²SCAN+rVV10 single point with band energies, 2 runs (40 atoms, 18 k-points): 8 s (bands at 7 k-points) and 24 s (bands at 80 k-points) on 16 vCPUs (AMD EPYC).", "r²SCAN+rVV10+SOC single point with band energies (40 atoms, 12 k-points, bands at 13 k-points): 42 s on 16 vCPUs (Intel Xeon).", "Together these used 35 vCPU-minutes."]}}